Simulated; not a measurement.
{"formula": "U5Re3C8", "space_group": "P4/mbm", "property": "magnetic ground state among collinear orders", "method": {"name": "r²SCAN", "program": "dft", "known_error": "On compounds of Ce, Yb and the actinides in our tests, it told rightly whether a magnet has a net moment or is an antiferromagnet in 29 of 41, and gave moments to 30 of 43 that have no magnetic order. Its competing phases and elements may have used any of our builds. Put on one zero, their energies agreed within 0.13 meV per atom in nine of ten, but about one magnetic run in fifty ended in another state."}, "notes": ["The moments are spins alone, and a site's is that within a sphere whose radius is about 0.4 of its atom's shortest bond.", "A label such as U1 counts that element's sites, in the structure's order.", "The values with spin–orbit coupling rest on a further run, with no atom moved and the spins started along c. All the others leave it out. A small change in an actinide's spin doesn't show that the coupling matters little.", "The polarisation is averaged over about 0.1 eV.", "A partly filled 5f shell has several states in r²SCAN, and a calculation can end in one that is up to 0.1 eV per atom above the lowest, with another gap and another ranking of the magnetic orders. In our tests, r²SCAN's volumes for metals with moments on uranium ran from 4% too small to 7% too large. In our tests against measurement, r²SCAN bound uranium's carbides too weakly, by 0.05 to 0.3 eV per atom, and most where they have least carbon.", "The moments on uranium are the spins alone, without the orbital moment, which opposes the spin and is usually as large or larger. The real moments on uranium, and their order, may be quite different, and in many such metals they vanish.", "DFT can miss strong correlation in the 5f bands of uranium, so the real states at the Fermi level may be quite different.", "r²SCAN can give a metal moments that are too large, or that the real one lacks, and can choose the wrong order."], "caution": "Some of these results are doubtful; see the notes after them.", "structure": {"cell": {"a": 11.403, "c": 3.285}, "sites": [["U", "2c", 0, 0.5, 0.5], ["U", "8i", 0.0423, 0.2275, 0], ["Re", "2b", 0, 0, 0.5], ["Re", "4h", 0.2057, 0.7057, 0.5], ["C", "4g", 0.1197, 0.6197, 0], ["C", "4h", 0.3491, 0.8491, 0.5], ["C", "8j", 0.0993, 0.8488, 0.5]], "relaxed_in": "r²SCAN", "starting_structure": "a measured one from the Crystallography Open Database"}, "values": {"magnetic_order": "ferrimagnetic", "kind_of_order_is_decided_in_this_method": false, "net_moment_μB_per_formula_unit": 1.68, "magnetisation_T": 0.092, "site_moments_μB": {"U1": 1.36, "U2": [1.21, -1.21], "C1": -0.04}, "spin_polarisation_at_fermi_level_percent": 19, "with_spin_orbit": {"sizes_of_spin_moments_μB": {"U": {"from": 0.9, "to": 1.13}}, "net_spin_moment_μB_per_formula_unit": 1.54}, "without_it_on_the_same_k_points": {"sizes_of_spin_moments_μB": {"U": {"from": 1.18, "to": 1.36}}, "net_spin_moment_μB_per_formula_unit": 1.68}, "list_of_orders": [{"order": "spins opposed in none of the U1–U1 pairs at 3.29 Å, 1/4 of the U1–U2 pairs at 3.54 Å and half of the U2–U2 pairs at 3.73 Å", "energy_meV_per_magnetic_atom": -4.6}, {"order": "the ground state's order (spins opposed in none of the U1–U1 pairs at 3.29 Å, half of the U1–U2 pairs at 3.54 Å and all of the U2–U2 pairs at 3.73 Å)", "energy_meV_per_magnetic_atom": -4.0}, {"order": "spins opposed in none of the U1–U1 pairs at 3.29 Å, 1/4 of the U1–U2 pairs at 3.54 Å and 3/4 of the U2–U2 pairs at 3.73 Å", "energy_meV_per_magnetic_atom": -4.0}, {"order": "parallel spins", "energy_meV_per_magnetic_atom": 0}, {"order": "spins opposed in all of the U1–U1 pairs at 3.29 Å, half of the U1–U2 pairs at 3.54 Å and none of the U2–U2 pairs at 3.73 Å", "energy_meV_per_magnetic_atom": 73}]}, "ground_state": {"method": "r²SCAN", "program": "dft", "energy_above_hull_meV_per_atom": 0}, "notes_on_the_results": {"notes": ["By their coarse meshes of k-points, the list's energies can be several meV off.", "The magnetic order is undecided, since the lowest states are too close to rank with confidence. One of them has a net moment of 3.0 μB per formula unit, and the values are for another. Spins are parallel out to 3.28 Å, and opposed in half of the U1–U2 pairs at 3.55 Å and in all of the U2–U2 pairs at 3.71 Å.", "This is the lowest state found from 81 collinear starts. The list's distances and energies, per U, are from rougher runs with fewer k-points, on the structure relaxed from parallel spins. With the two compared states relaxed and with the full k-points, this state lies 8.1 meV per U below parallel spins. The order that is lowest in the list ends 1.9 meV per U above this one. The list leaves out further states, from −3.7 up.", "In its magnetic order, a distortion strains the crystal by up to 0.3% and shifts atoms by up to 0.03 Å, which is averaged out in the structure that is given.", "Spin–orbit coupling takes the ground state's density of states at the Fermi level from 0.60 to 0.81 per eV per atom. So large a change may come from a sharp peak, and is then unreliable."]}}